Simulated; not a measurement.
{"formula": "Ta6RhIr5", "space_group": "Immm", "property": "optical response and colour of a metal", "method": {"name": "r²SCAN", "program": "dft", "known_error": "In our tests on 21 metals, its reflectance near 633 nm missed the measured one by 4 percentage points in the median, but by 19 to 28 in copper, TiN and AuAl₂, and in an earlier test by 38 in VN."}, "notes": ["The spectrum is that of independent particles, without local fields or spin–orbit coupling. The free electrons' damping isn't calculated, but taken as 0.1 eV. The transitions between bands are smeared by 0.1 eV, and their lifetimes, which would smooth peaks and dips, are left out.", "A reflectance is a flat surface's at normal incidence, and the colour is that of its mirror reflection in daylight. They and ε are means over polarisations. The film is free-standing and has that mean ε, and the sunlight is AM1.5G. The sphere is far smaller than the wavelength, and a value for a range is a mean over photon energy. The dip is the lowest clear local minimum from 390 to 750 nm, and its place is only rough.", "The lowest plasmon is taken as the first energy at which ε₁ rises through zero with an ε₂ under 2, or under 5 if that zero is sharp. The strongest peak of energy loss can lie far higher. Over 8 eV ε₁ often grazes zero, so the plasmon can be many eV wide, and another zero could have counted. Its energy hasn't been tested against measurement."], "values": {"unscreened_plasma_energy_of_free_electrons_eV": 6.82, "least_unscreened_plasma_energy_over_polarisations_eV": 6.14, "polarisation_of_plasmon_and_onset": "along a", "lowest_plasmon_eV": 14.66, "interband_onset_eV": null, "reflectance_percent": {"450 nm": 56, "550 nm": 50, "633 nm": 43, "650 nm": 42}, "permittivity_at_633_nm": {"ε1": 13, "ε2": 15}, "dip_in_reflectance": {"wavelength_nm": 730, "reflectance_percent": 36}, "interband_ε2": {"0.5 eV": 39, "0.75 eV": 18, "1 eV": 9.9, "1.25 eV": 6.3, "1.5 eV": 6.7, "2 eV": 15, "3 eV": 26, "5 eV": 14}, "colour_CIELAB": {"L*": 76, "a*": -3, "b*": -6, "C*": 7}, "sunlight_absorbed_by_an_opaque_piece_percent": 38, "daylight_through_a_10_nm_film_percent": 19, "width_of_hyperbolic_range_eV": 0.0, "absorption_of_a_small_sphere_in_water_um2_per_um3": {"400 to 700 nm": 8.5, "700 to 1350 nm": 8.4}, "mean_interband_ε2_from_800_to_2500_nm": 13}, "structure": {"cell": {"a": 4.056, "b": 7.679, "c": 12.169}, "sites": [["Ta", "4g", 0, 0.2497, 0], ["Ta", "8l", 0, 0.2501, 0.3332], ["Rh", "2b", 0, 0.5, 0.5], ["Ir", "2c", 0.5, 0.5, 0], ["Ir", "4i", 0, 0, 0.1657], ["Ir", "4j", 0.5, 0, 0.3332]], "relaxed_in": "r²SCAN", "starting_structure": "a calculated one from the Alexandria database"}, "ground_state": {"method": "r²SCAN", "program": "dft", "energy_above_hull_meV_per_atom": 12, "magnetic_order": "none"}, "notes_on_the_results": {"notes": ["The free electrons' plasma energy is 6.82 eV (7.3 along a, 6.1 along b and 7.0 along c). The plasmon is given for light polarised along a, where the crystal conducts best. That polarisation's ε₁ first rises through zero at 1.54 eV, but with an ε₂ of 9.3 that is too damped to count as a plasmon. The lowest zero that is sharp, or has little loss, is the plasmon at 14.66 eV.", "Up to 8 eV, the mean ε₂ of the transitions between bands has a local peak of 28 at 2.7 eV. For light polarised along a, the ε₂ of the transitions between bands is already over 1 at 0.3 eV, the lowest energy that is looked at, so no onset is given. A clear window, in which it stays under 1 just above the plasmon, is looked for only where the plasmon lies under 5 eV.", "At 633 nm, depending on the polarisation, it reflects 45% along a, 39% along b and 46% along c, a contrast of 7 points.", "Between 0.5 and 5 eV, a small sphere of it in water absorbs with its most prominent peak at 1.50 eV, where its cross-section for each volume is 19 μm² per μm³ and ε is −5.2 + 6.6i for the polarisation that absorbs most. By 5 eV that cross-section has risen further, to 39. The sphere's plasmon needs ε₁ near −3.5 and a small ε₂.", "From 2.84 eV to 5.08 eV, ε₁ is negative for one polarisation and positive for another, and that is the widest of several such stretches. But to count as hyperbolic it has to be larger in size than ε₂ in both, and no such range is 0.05 eV wide. Within that stretch it comes nearest at 4.07 eV, where ε is −4.9 + 13i along a, 4.9 + 13i along b and −5.0 + 13i along c."]}, "run_times": {"this_property": ["r²SCAN single point with independent-particle optics (12 atoms, 324 k-points, 162-point k-mesh for the optics, 211 bands, k·p interpolation between the k-points): 4.0 min on 4 vCPUs (AMD EPYC)."]}}